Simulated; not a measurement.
{"reaction": "Zn(acac)2(OMe2) → Zn(acac)2 + Me2O", "what": "Loss of OMe2 from bis(acetylacetonato)(dimethyl ether)zinc as a neutral molecule, in the gas", "ligands": {"acac": "acetylacetonato", "OMe2": "dimethyl ether"}, "about": "Each species is calculated as one uncharged molecule in vacuum, in its lowest form found, whatever its form in a real solid, liquid or vapour. Molecules are chosen to fill series, and some have never been made.", "series": ["Loss of L from Zn(acac)2L as a neutral molecule, in the gas", "Loss of OMe2 from Zn(OMe2)Z2 as a neutral molecule, in the gas"], "method": {"program": "The DFT code, in Gaussian basis sets, with all electrons and scalar relativity (X2C).", "structures": "Shapes, conformers and spins were searched with the learned potential OrbMol-v2. The lowest few of each spin were then relaxed in PBE0-D3(BJ), which also gave the harmonic vibrations. That used x2c-TZVPPall on C and H, and the energies' basis on other atoms.", "energies": "Single points on those structures, each with a search for lower electronic states, in x2c-TZVPPall (quadruple zeta from K on) with added diffuse functions, and with no counterpoise correction. Open shells are unrestricted, and so is a singlet where that lowers it. Each species has the spin that is lowest in ωB97M-V, which is the main method. ωB97M(2) is a double hybrid.", "CCSD(T)": "On restricted Hartree–Fock orbitals, in x2c-TZVPPall, plus MP2's change on going to x2c-QZVPPall with added diffuse functions. Hf to Hg instead have cc-pwCVTZ-PP and cc-pwCVQZ-PP, with core potentials. The valence is correlated, with any shells just under it, and the rest is frozen. It isn't extrapolated to a complete basis.", "thermal_terms": "An ideal gas at 1 bar, of rigid rotors with PBE0-D3(BJ)'s unscaled harmonic vibrations. The entropy of modes under about 100 cm⁻¹ is damped by Grimme's formula. Only one conformer counts, so entropies and free energies of floppy molecules are rough. All the methods share these terms, and the spin–orbit shift.", "charges_and_bond_orders": "Intrinsic charges and spin populations come from the DFT code's own form of intrinsic atomic orbitals, and bond orders are Wiberg–Mayer indices in similar orbitals.", "spin_orbit_coupling": "Only degenerate radicals' first-order lowering is counted, from their PBE0 orbitals, or for a free atom from the DFT code's built-in PBE atom."}, "check_against_measurements": "This reaction counts as unchecked, as the check had too few cases like it. On 25 measured binding enthalpies of neutral ligands (mostly CO on transition metals, and amines and ethers on group 13), ωB97M-V is off by a mean of 13 kJ/mol (12%), and misses the marks that were set beforehand.", "check_of_the_search": "Of 139 random reactions that were searched again, with 2.5 times the effort and other random starts, 0 of 263 species and 2 of 32 saddles came out over 4 kJ/mol lower. The largest fall in a barrier was 41 kJ/mol (13%). The reaction enthalpies moved by a mean of 0.1 kJ/mol (0.04%). That leaves out 1 whose repeat hadn't ended.", "products_less_reactants": {"enthalpy_at_298_K_kJ_per_mol": {"ωB97M-V": 25.9, "PBE0-D3(BJ)": 18.5, "r²SCAN-D4": 24.2, "ωB97M(2)": 24.5, "CCSD(T)": 29.8}, "agreement": "The 5 values agree on its sign. They span 11 kJ/mol, or 44% of ωB97M-V's.", "its_parts_kJ_per_mol": {"ωB97M-V electronic energy": 31.5, "spin–orbit shift": 0.0, "PBE0-D3(BJ) zero-point energy": -3.6, "heating to 298 K": -2.0}, "PBE0-D3(BJ)_entropy_at_298_K_J_per_mol_K": 145, "ωB97M-V_Gibbs_energy_at_1_bar_kJ_per_mol": {"298 K": -17, "500 K": -50, "700 K": -82}, "D3(BJ)_dispersion's_part_of_PBE0's_value_kJ_per_mol": 19.0}, "the_broken_bond_in_PBE0-D3(BJ)": {"ligand": "OMe2", "binds": "not bonded to the centre", "distances_Å": {"Zn–O": 2.519}, "bond_order": 0.05, "ligand's_intrinsic_charge_e": 0.01, "ligand's_Bader_charge_e": 0.02, "electronic_energy_to_part_the_unrelaxed_fragments_kJ_per_mol": 35, "their_relaxation_afterwards_kJ_per_mol": {"the rest": -10, "the ligand": 0}}, "ceilings_on_the_rate": {"method": "A rough ceiling, as no path was searched: the equilibrium constant, times the rate at which the two products would rejoin if every collision of hard spheres 5 Å across did so, and at most kT/h. A barrier to rejoining, a change of spin or the need to line up makes the real rate lower, perhaps by powers of ten. It's the forward rate alone, in the high-pressure limit, so a small molecule at a reactor's pressure can be far slower, and a surface far faster. The rates aren't checked against measurements, and an error of 10 kJ/mol changes one 8-fold at 300 °C. The methods share their entropies, whose error can be tenfold too, and isn't in the spread.", "200 °C": "In every method it's at the cap that kT/h sets, 10^13.0 per s, so the energies don't limit it.", "300 °C": "In every method it's at the cap that kT/h sets, 10^13.1 per s, so the energies don't limit it.", "400 °C": "In every method it's at the cap that kT/h sets, 10^13.1 per s, so the energies don't limit it."}, "species": [{"species": "Zn(acac)2(OMe2)", "name": "bis(acetylacetonato)(dimethyl ether)zinc", "formula": "C12H20O5Zn", "spin": "singlet", "starts_relaxed": {"by the learned potential": 48, "by DFT, until clearly higher": 4}, "in_PBE0-D3(BJ)": {"bonds_to_the_centre": [{"ligand": "acac", "count": 1, "binds": "by 2 of its 2 possible donor atoms", "distances_Å": {"Zn–O": [1.944, 1.992]}, "sum_of_those_bonds'_orders": 0.41, "ligand's_intrinsic_charge_e": -0.77}, {"ligand": "acac", "count": 1, "binds": "by 2 of its 2 possible donor atoms", "distances_Å": {"Zn–O": [1.949, 1.949]}, "sum_of_those_bonds'_orders": 0.4, "ligand's_intrinsic_charge_e": -0.77}, {"ligand": "OMe2", "count": 1, "binds": "not bonded to the centre", "distances_Å": {"Zn–O": 2.519}, "bond_order": 0.05, "ligand's_intrinsic_charge_e": 0.01}], "angles_degrees": {"O–Zn–O": [93, 98, 104, 126]}, "centre's_charge_e": {"intrinsic": 1.53, "Bader": 1.4}, "dipole_moment_D": 1.45, "highest_filled_level_eV": -6.41, "orbital_gap_eV": 5.37, "zero_point_energy_kJ_per_mol": 805.8, "entropy_at_298_K_J_per_mol_K": 675, "strongest_harmonic_infrared_bands_[cm⁻¹,km/mol]": [[1449, 335], [1473, 144], [1517, 367], [1574, 920], [1652, 1111]], "atoms_Å": "Zn 0.000 0.000 0.000; C -3.700 1.941 -0.864; C -2.262 1.523 -0.978; O -1.855 0.720 -0.101; C -1.488 2.046 -2.029; C -0.146 1.756 -2.264; C 0.544 2.397 -3.432; O 0.586 0.980 -1.573; H -4.002 2.633 -1.649; H -4.331 1.051 -0.901; H -3.857 2.405 0.111; H -1.973 2.730 -2.710; H -0.114 3.054 -3.998; H 1.401 2.968 -3.071; H 0.931 1.617 -4.090; C -0.221 -4.026 1.163; C -0.015 -2.540 1.216; O -0.239 -1.930 0.131; C 0.398 -1.966 2.425; C 0.656 -0.611 2.670; C 1.105 -0.205 4.044; O 0.550 0.337 1.840; H -0.048 -4.511 2.121; H -1.240 -4.232 0.828; H 0.453 -4.451 0.416; H 0.538 -2.641 3.256; H 0.415 0.544 4.437; H 2.086 0.270 3.970; H 1.162 -1.045 4.734; C 3.303 0.381 -0.018; O 2.414 -0.693 -0.195; C 2.679 -1.415 -1.371; H 3.239 1.083 -0.857; H 4.335 0.021 0.073; H 3.015 0.892 0.899; H 1.936 -2.208 -1.437; H 2.595 -0.769 -2.252; H 3.683 -1.855 -1.341"}}, {"species": "Zn(acac)2", "name": "bis(acetylacetonato)zinc", "formula": "C10H14O4Zn", "spin": "singlet", "starts_relaxed": {"by the learned potential": 32, "by DFT, until clearly higher": 1}, "in_PBE0-D3(BJ)": {"bonds_to_the_centre": [{"ligand": "acac", "count": 2, "binds": "by 2 of its 2 possible donor atoms", "distances_Å": {"Zn–O": [1.937, 1.938]}, "sum_of_those_bonds'_orders": 0.42, "ligand's_intrinsic_charge_e": -0.77}], "angles_degrees": {"O–Zn–O": [97, 116]}, "centre's_charge_e": {"intrinsic": 1.53, "Bader": 1.39}, "dipole_moment_D": 0.0, "highest_filled_level_eV": -6.66, "orbital_gap_eV": 5.4, "zero_point_energy_kJ_per_mol": 592.5, "entropy_at_298_K_J_per_mol_K": 556, "strongest_harmonic_infrared_bands_[cm⁻¹,km/mol]": [[1449, 467], [1474, 150], [1509, 410], [1575, 941], [1645, 1249]], "atoms_Å": "Zn 0.000 0.000 0.000; C -3.290 -1.869 1.816; C -2.188 -0.886 1.556; O -1.479 -1.131 0.536; C -2.027 0.196 2.430; C -1.056 1.200 2.333; C -1.033 2.287 3.365; O -0.166 1.290 1.436; H -2.858 -2.865 1.930; H -3.947 -1.903 0.944; H -3.874 -1.622 2.700; H -2.718 0.263 3.258; H -1.147 3.251 2.867; H -1.812 2.171 4.115; H -0.056 2.292 3.852; C 3.704 -1.571 -1.196; C 2.396 -0.840 -1.245; O 1.721 -0.873 -0.173; C 2.026 -0.195 -2.431; C 0.846 0.528 -2.646; C 0.616 1.155 -3.988; O -0.078 0.715 -1.800; H 4.316 -1.150 -0.395; H 3.518 -2.616 -0.940; H 4.250 -1.519 -2.135; H 2.716 -0.262 -3.259; H 0.484 2.231 -3.859; H 1.431 0.969 -4.685; H -0.316 0.767 -4.406"}}, {"species": "Me2O", "name": "dimethyl ether", "formula": "C2H6O", "smiles": "COC", "spin": "singlet"}], "notes_on_the_results": {"remarks": ["In the lowest form found, OMe2 is only loosely held, over 1.3 times the sum of the covalent radii from the centre."]}, "run_times": ["search over shapes, conformers and spins, with the learned potential OrbMol-v2, 3 runs (9 to 38 atoms): 13 to 381 s each on 4 vCPUs (AMD EPYC).", "PBE0-D3(BJ) relaxations and vibrations, in the DFT code, 2 runs (29 to 38 atoms): 352 to 1,075 s each on 16 vCPUs (AMD EPYC).", "single points in four functionals, with PBE0's charges and bond orders, in the DFT code, 2 runs (29 to 38 atoms): 192 to 362 s each on 16 vCPUs (AMD EPYC).", "PBE0-D3(BJ) relaxations and vibrations, in the DFT code (9 atoms): 11 s on 4 vCPUs (AMD EPYC).", "single points in four functionals, with PBE0's charges and bond orders, in the DFT code (9 atoms): 22 s on 4 vCPUs (AMD EPYC).", "CCSD(T) in a triple-zeta basis, and MP2 in a quadruple-zeta one, in the DFT code, 2 runs (29 to 38 atoms): 56 to 182 s each on one H200.", "CCSD(T) in a triple-zeta basis, and MP2 in a quadruple-zeta one, in the DFT code (9 atoms): 9 s on 8 vCPUs (AMD EPYC).", "PBE0-D3(BJ) single points of the two unrelaxed fragments, in the DFT code (29 atoms): 25 s on 16 vCPUs (AMD EPYC)."]}